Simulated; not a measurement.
{"formula": "Cs2(UO2)2(SeO4)3", "space_group": "P-42_1m", "property": "relaxed structure and formation energy", "method": {"name": "r²SCAN", "program": "dft", "known_error": "On compounds of Pa to Cm in our tests, with or without rVV10, it missed over 50 measured formation enthalpies by 0.07 to 0.08 eV per atom and 147 volumes by 2.2% on average. Its competing phases and elements may have used any of our builds. Put on one zero, their energies agreed within 0.13 meV per atom in nine of ten, but about one magnetic run in fifty ended in another state."}, "notes": ["A learned potential took the relaxation's first steps, and DFT finished it. No distortion of lower symmetry was looked for, except any that an order of spins or orbitals brings, so the crystal may be unstable against one.", "The values with spin–orbit coupling rest on a further run, with no atom moved. All the others leave it out. With Pa to Cm we haven't tested the coupling's effect on the formation energy against measurement, and it can differ much between functionals and between programs.", "The hull is built from a list of measured and predicted phases of these elements, in the same method. Most of those were relaxed by a learned potential and then loosely by DFT, which in a few left the potential's cell as it was.", "In our tests the cohesive energies of Th to Cm missed by up to 1 eV per atom.", "A label such as Cs1 counts that element's sites, in the structure's order.", "The formation energy is relative to bcc Cs, α-U, trigonal Se and O₂ molecules.", "Our list of phases has no other structure of this formula, so none was compared.", "Uranium has no stable isotope, so this crystal is radioactive.", "Where empty 5f levels set the gap, that in r²SCAN can be far narrower than a hybrid functional's, and we haven't tested it against measurement.", "With spin–orbit coupling a gap in r²SCAN is usually too narrow, so it needn't be nearer the real one than the gap without."], "caution": "Some of these results are doubtful; see the notes after them.", "structure": {"cell": {"a": 9.937, "c": 8.285}, "sites": [["Cs", "2a", 0, 0, 0], ["Cs", "2c", 0, 0.5, 0.1566], ["U", "4e", 0.1972, 0.6972, 0.6502], ["Se", "2b", 0, 0, 0.5], ["Se", "4e", 0.3306, 0.8306, 0.2516], ["O", "4e", 0.1155, 0.6155, 0.4883], ["O", "4e", 0.2302, 0.7302, 0.1578], ["O", "4e", 0.2786, 0.7786, 0.8143], ["O", "4e", 0.3183, 0.8183, 0.4497], ["O", "8f", 0.0101, 0.3003, 0.8001], ["O", "8f", 0.0829, 0.1005, 0.3787]], "relaxed_in": "r²SCAN", "before_relaxation": {"source": "a measured one from the Crystallography Open Database", "space_group": "P-42_1m", "cell": {"a": 9.856, "c": 8.159}, "sites": [["Cs", "2a", 0, 0, 0], ["Cs", "2c", 0, 0.5, 0.1537], ["U", "4e", 0.1973, 0.6973, 0.6493], ["Se", "2b", 0, 0, 0.5], ["Se", "4e", 0.3319, 0.8319, 0.2535], ["O", "4e", 0.1175, 0.6175, 0.4825], ["O", "4e", 0.2331, 0.7331, 0.1623], ["O", "4e", 0.2787, 0.7787, 0.8163], ["O", "4e", 0.3199, 0.8199, 0.4549], ["O", "8f", 0.0128, 0.3009, 0.8012], ["O", "8f", 0.0855, 0.0933, 0.3801]]}}, "values": {"formation_energy_eV_per_atom": -1.878, "energy_above_hull_meV_per_atom": 0, "cohesive_energy_eV_per_atom": 4.72, "band_gap_eV": 2.74, "gap_is_direct": false, "least_direct_gap_eV": 2.75, "density_g_per_cm3": 5.01, "volume_Å3_per_atom": 17.78, "magnetic_order": "none", "formation_energy_with_spin_orbit_eV_per_atom": -1.883, "band_gap_with_spin_orbit_eV": 2.5, "least_direct_gap_with_spin_orbit_eV": 2.5, "dimensions_of_bonding": 3, "is_polar": false, "nearest_neighbours_Å": {"Se–O": 1.61, "U–O": 1.77, "Cs–O": 3.12}, "neighbours": {"Cs1": "16 O at 3.39 to 3.86 Å", "Cs2": "10 O at 3.12 to 3.56 Å [2 more O at 4.14 Å]", "U": "7 O (2 at 1.77 to 1.78 and 5 at 2.38 to 2.41 Å, the nearest two 180° apart) [distorted UO₇ pentagonal bipyramid]", "Se1 and Se2": "4 O at 1.61 to 1.67 Å [SeO₄ tetrahedron, angles 104 to 113°]", "O1": "1 U at 1.77 Å and 1 Cs at 3.19 Å", "O2": "1 Se at 1.61 Å and 3 Cs (1 at 3.23 and 2 at 3.76 Å)", "O3": "1 U at 1.78 Å and 3 Cs (1 at 3.12 and 2 at 3.86 Å)", "O4": "1 Se at 1.65 Å and 1 U at 2.38 Å", "O5": "1 Se at 1.67 Å, 1 U at 2.41 Å and 2 Cs at 3.41 and 3.56 Å", "O6": "1 Se at 1.64 Å, 1 U at 2.40 Å and 1 Cs at 3.39 Å"}, "shortest_distances_of_other_pairs_Å": {"Cs–Se": 4.14}, "lowest_mixture_of_other_formulas": [{"formula": "UO2(SeO4)", "space_group": "P2_1/c", "share_of_atoms": 0.696, "formation_energy_eV_per_atom": -1.95, "structure_is_from": "the Materials Project"}, {"formula": "Cs2SeO4", "space_group": "Pnma", "share_of_atoms": 0.304, "formation_energy_eV_per_atom": -1.561, "structure_is_from": "the Materials Project"}], "energy_above_that_mixture_meV_per_atom": -46}, "measured": ["The calculation began from the structure of COD 1560592 (doi:10.1016/j.jssc.2017.02.005).", "Measured: volume 17.23 Å³/atom (150 K, diffraction)."], "notes_on_the_results": {"notes": ["Through its 7 O, U shares corners with 5 Se. Through its 4 O, Se1 shares corners with 4 U. Through its 4 O, Se2 shares corners with 3 U. That count leaves out Cs.", "The relaxed crystal is itself among the listed phases, and the Materials Project or the COD lists a sample in its space group.", "No moments survive from a start with parallel spins.", "The band gap is indirect, from Z to a point near k = (0.33, 0.11, 0). The least direct gap lies at Z. Here k is in the reciprocal axes of the conventional cell.", "Its band edges weren't searched for again with spin–orbit coupling, so its gap with that may be too wide."]}, "run_times": {"relaxation_and_ground_state": ["The learned potential PET-OMat, first guess at the structure, which DFT may not use (46 atoms): 15 s on 4 vCPUs (AMD EPYC).", "r²SCAN single point, 2 runs (46 atoms): 27 s (54 k-points) and 31 s (3×3×3 k-mesh, spin-polarised) on 16 vCPUs (AMD EPYC).", "r²SCAN single point (46 atoms, 8 k-points): 20 s on 4 vCPUs (AMD EPYC).", "r²SCAN relaxation (46 atoms, 3×3×3 k-mesh, 7 steps): 2.5 min on 16 vCPUs (AMD EPYC).", "r²SCAN single point with band energies, 2 runs (46 atoms, 3×3×3 k-mesh): 31 s (bands at 16 k-points) and 47 s (bands at 33 k-points) on 16 vCPUs (AMD EPYC).", "r²SCAN+SOC single point with band energies (46 atoms, 8 k-points, bands at 12 k-points): 80 s on 16 vCPUs (AMD EPYC).", "Together these used 1.7 vCPU-hours."]}}